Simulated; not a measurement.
{"formula": "Ti6Bi2As", "space_group": "P-62m", "property": "relaxed structure and formation energy", "method": {"name": "r²SCAN", "program": "dft", "known_error": "On compounds other than oxides and halides in our tests, it missed measured formation enthalpies by 0.06 eV per atom and volumes by 1.6% on average. Its competing phases and elements may have used any of our builds. Put on one zero, their energies agreed within 0.13 meV per atom in nine of ten, but about one magnetic run in fifty ended in another state."}, "notes": ["A learned potential took the relaxation's first steps, and DFT finished it. No distortion of lower symmetry was looked for, except any that an order of spins or orbitals brings, so the crystal may be unstable against one.", "The values with spin–orbit coupling rest on a further run, with no atom moved. All the others leave it out. In our tests on four compounds of Pb, formation energies lay 0.12 eV per atom below measured enthalpies on average without the coupling, and 0.03 below with it.", "The hull is built from a list of measured and predicted phases of these elements, in the same method. Most of those were relaxed by a learned potential and then loosely by DFT, which in a few left the potential's cell as it was.", "In our tests the cohesive energies of 22 transition metals missed by 0.4 eV per atom on average, and a compound carries its elements' errors in proportion.", "Without spin–orbit coupling, which lowers free atoms of Tl, Pb, Bi and Po, the cohesive energy is too high.", "The states at the Fermi level are averaged over about 0.1 eV.", "A label such as Ti1 counts that element's sites, in the structure's order.", "Our list of phases has no other structure of this formula, so none was compared."], "values": {"formation_energy_eV_per_atom": -0.448, "energy_above_hull_meV_per_atom": 30, "cohesive_energy_eV_per_atom": 4.4, "band_gap_eV": 0.0, "states_at_fermi_level_per_eV_per_atom": 0.85, "unenhanced_sommerfeld_coefficient_mJ_per_K2_per_mol_of_atoms": 2.01, "density_g_per_cm3": 7.71, "volume_Å3_per_atom": 18.66, "magnetic_order": "none", "formation_energy_with_spin_orbit_eV_per_atom": -0.427, "band_gap_with_spin_orbit_eV": 0.0, "states_at_fermi_level_with_spin_orbit_per_eV_per_atom": 0.85, "dimensions_of_bonding": 3, "is_polar": false, "nearest_neighbours_Å": {"Ti–As": 2.53, "Ti–Bi": 2.83}, "neighbours": {"Ti1": "2 As at 2.53 Å (93° apart), 2 Bi at 2.83 Å and 8 Ti (4 at 2.99, 2 at 3.00 and 2 at 3.39 Å)", "Ti2": "1 As at 2.68 Å, 4 Bi at 2.95 Å and 6 Ti (4 at 2.99 and 2 at 3.39 Å)", "Bi": "9 Ti (3 at 2.83 and 6 at 2.95 Å)", "As": "9 Ti (6 at 2.53 and 3 at 2.68 Å) [AsTi₉ tricapped trigonal prism]"}, "shortest_distances_of_other_pairs_Å": {"Bi–Bi": 3.67}, "lowest_mixture_of_other_formulas": [{"formula": "Ti2Bi", "space_group": "I4/mmm", "share_of_atoms": 0.667, "formation_energy_eV_per_atom": -0.248, "structure_is_from": "the Materials Project"}, {"formula": "Ti2As", "space_group": "Pnma", "share_of_atoms": 0.333, "formation_energy_eV_per_atom": -0.938, "structure_is_from": "OQMD"}], "energy_above_that_mixture_meV_per_atom": 30}, "structure": {"cell": {"a": 7.265, "c": 3.674}, "sites": [["Ti", "3f", 0.2388, 0, 0], ["Ti", "3g", 0.6308, 0, 0.5], ["Bi", "2c", "1/3", "2/3", 0], ["As", "1b", 0, 0, 0.5]], "relaxed_in": "r²SCAN", "before_relaxation": {"source": "a calculated one from the Alexandria database", "space_group": "P-62m", "cell": {"a": 7.329, "c": 3.659}, "sites": [["Ti", "3f", 0.2396, 0, 0], ["Ti", "3g", 0.6332, 0, 0.5], ["Bi", "2c", "1/3", "2/3", 0], ["As", "1b", 0, 0, 0.5]]}}, "notes_on_the_results": {"notes": ["The formation energy is relative to ω-Ti (lower in r²SCAN than its usual form), rhombohedral Bi and black As (not its usual form).", "The relaxed crystal is itself among the listed phases, one from Alexandria.", "No lower state came from starting with parallel or opposed spins."]}, "run_times": {"relaxation_and_ground_state": ["The learned potential PET-MAD, first guess at the structure, which DFT may not use (9 atoms): 27 s on 4 vCPUs (Intel Xeon).", "r²SCAN single point, 8 runs (9 atoms): from 10 s (396 k-points, light settings) to 41 s (396 k-points, spin-polarised, light settings) on 4 vCPUs (AMD EPYC), summing to 3.3 min.", "r²SCAN single point, 4 runs (spin-polarised, light settings): from 16 s (9 atoms, 396 k-points) to 24 s (18 atoms, 198 k-points) on 16 vCPUs (AMD EPYC), summing to 77 s.", "r²SCAN relaxation (9 atoms, 250 k-points, 7 steps): 28 s on 4 vCPUs (AMD EPYC).", "r²SCAN single point with band energies (9 atoms, 396 k-points, bands at 132 k-points): 13 s on 16 vCPUs (AMD EPYC).", "r²SCAN single point with density of states (9 atoms, 128 k-points, 1,024-point k-mesh for the density of states): 22 s on 4 vCPUs (AMD EPYC).", "r²SCAN+SOC single point with density of states (9 atoms, 128 k-points, 1,024-point k-mesh for the density of states): 24 s on 16 vCPUs (AMD EPYC).", "Together these used 49 vCPU-minutes."]}}